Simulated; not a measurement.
{"formula": "PdAu3In3Sn3", "space_group": "P3m1", "property": "optical response and colour of a metal", "method": {"name": "r²SCAN", "program": "dft", "known_error": "In our tests on 21 metals, its reflectance near 633 nm missed the measured one by 4 percentage points in the median, but by 19 to 28 in copper, TiN and AuAl₂, and in an earlier test by 38 in VN."}, "notes": ["The spectrum is that of independent particles, without local fields or spin–orbit coupling. The free electrons' damping isn't calculated, but taken as 0.1 eV. The transitions between bands are smeared by 0.1 eV, and their lifetimes, which would smooth peaks and dips, are left out.", "A reflectance is a flat surface's at normal incidence, and the colour is that of its mirror reflection in daylight. They and ε are means over polarisations. The film is free-standing and has that mean ε, and the sunlight is AM1.5G. The sphere is far smaller than the wavelength, and a value for a range is a mean over photon energy.", "r²SCAN puts the filled d bands of Au too high, so any transitions from them begin too low, in a true metal by some tenths of an eV.", "The lowest plasmon is taken as the first energy at which ε₁ rises through zero with an ε₂ under 2, or under 5 if that zero is sharp. The strongest peak of energy loss can lie far higher. Over 8 eV ε₁ often grazes zero, so the plasmon can be many eV wide, and another zero could have counted. Its energy hasn't been tested against measurement."], "structure": {"cell": {"a": 4.46, "c": 13.313}, "sites": [["Pd", "1a", 0, 0, 0], ["Au", "1a", 0, 0, 0.2068], ["Au", "1b", "1/3", "2/3", 0.4998], ["Au", "1b", "1/3", "2/3", 0.7132], ["In", "1a", 0, 0, 0.421], ["In", "1b", "1/3", "2/3", 0.283], ["In", "1b", "1/3", "2/3", 0.9332], ["Sn", "1a", 0, 0, 0.7954], ["Sn", "1c", "2/3", "1/3", 0.0941], ["Sn", "1c", "2/3", "1/3", 0.603]], "relaxed_in": "r²SCAN", "starting_structure": "a calculated one, made by putting other elements into a structure from the Materials Project or the Crystallography Open Database and relaxing it with the learned potential PET-OMat"}, "values": {"unscreened_plasma_energy_of_free_electrons_eV": 6.06, "least_unscreened_plasma_energy_over_polarisations_eV": 3.96, "polarisation_of_plasmon_and_onset": "across c", "lowest_plasmon_eV": 12.24, "interband_onset_eV": null, "reflectance_percent": {"450 nm": 75, "550 nm": 75, "633 nm": 74, "650 nm": 74}, "permittivity_at_633_nm": {"ε1": -20, "ε2": 29}, "interband_ε2": {"0.5 eV": 77, "0.75 eV": 53, "1 eV": 45, "1.25 eV": 46, "1.5 eV": 37, "2 eV": 27, "3 eV": 8.6, "5 eV": 4.4}, "plasmonic_quality_−ε1/ε2_at_633_nm": 0.67, "colour_CIELAB": {"L*": 89, "a*": 0, "b*": 0, "C*": 0}, "sunlight_absorbed_by_an_opaque_piece_percent": 25, "daylight_through_a_10_nm_film_percent": 17, "width_of_hyperbolic_range_eV": 0.0, "absorption_of_a_small_sphere_in_water_um2_per_um3": {"400 to 700 nm": 10, "700 to 1350 nm": 2.9}, "mean_interband_ε2_from_800_to_2500_nm": 49}, "ground_state": {"method": "r²SCAN", "program": "dft", "energy_above_hull_meV_per_atom": 17, "magnetic_order": "none"}, "notes_on_the_results": {"notes": ["The free electrons' plasma energy is 6.06 eV (6.9 across c and 4.0 along c). The plasmon is given for light polarised across c, where the crystal conducts best. With the transitions between bands, the lowest plasmon lies at 12.24 eV, where that polarisation's ε₁ rises through zero and ε₂, with the free electrons' part, is 1.1.", "For light polarised across c, the ε₂ of the transitions between bands is already over 1 at 0.3 eV, the lowest energy that is looked at, so no onset is given. A clear window, in which it stays under 1 just above the plasmon, is looked for only where the plasmon lies under 5 eV.", "At 633 nm, depending on the polarisation, it reflects 77% across c and 69% along c, a contrast of 7 points by the unrounded values.", "The absorption of a small sphere of it in water has no strong, clear peak between 0.5 and 5 eV, but rises to 117 μm² per μm³ by 5 eV. The sphere's plasmon needs ε₁ near −3.5 and a small ε₂.", "From 1.11 eV to 1.28 eV, ε₁ is negative for one polarisation and positive for another, and that is the widest of several such stretches. But to count as hyperbolic it has to be larger in size than ε₂ in both, and no such range is 0.05 eV wide. Within that stretch it comes nearest at 1.20 eV, where ε is −25 + 47i across c and 2.1 + 49i along c."]}, "run_times": {"this_property": ["r²SCAN single point with independent-particle optics (10 atoms, 400 k-points, 150 bands, k·p interpolation between the k-points): 2.8 min on 4 vCPUs (AMD EPYC)."]}}